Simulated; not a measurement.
{"formula": "NiMoO4", "space_group": "C2/m", "property": "effective masses", "method": {"name": "r²SCAN+U without spin–orbit coupling or phonons, as the bare bands' conductivity masses, averaged over each edge's carriers at 300 K", "program": "The DFT code and BoltzTraP2 26.3.1", "known_error": "We have no test on magnets or on bands as narrow as its electrons', whose masses depend strongly on the functional and the U, and whose real carriers often hop as small polarons."}, "notes": ["A carrier's mass is the harmonic mean over directions.", "The distance to the next band is the least at one k-point, among the states within 0.1 eV of the edge.", "A density-of-states mass is that of one band with both spins which would hold as many carriers.", "The moments are held in their order, which a real crystal may have lost at 300 K. Another order, even of nearly the same energy, can halve or double a heavy mass.", "These masses can depend strongly on the U, and with the same U two codes differed by a quarter in one of our tests. Real carriers in such a crystal may hop as small polarons, which are left out.", "Coordinates of k are in the reciprocal axes of the conventional cell.", "The remaining notes are on the crystal's structure and ground state.", "In our tests on oxides of divalent Mn or Ni, the gap in r²SCAN with a U was mostly too narrow, by up to 1.8 eV.", "r²SCAN+U can choose the wrong magnetic order, or give one to a crystal that really has none."], "caution": "Some of these results are doubtful; see the notes after them.", "structure": {"cell": {"a": 9.611, "b": 8.793, "c": 7.65, "beta": 114.03}, "sites": [["Ni", "4g", 0, 0.1856, 0], ["Ni", "4i", 0.1852, 0, 0.3426], ["Mo", "4h", 0, 0.2188, 0.5], ["Mo", "4i", 0.2194, 0, 0.8619], ["O", "4i", 0.1503, 0, 0.0603], ["O", "4i", 0.1529, 0, 0.5888], ["O", "8j", 0.0011, 0.1513, 0.7368], ["O", "8j", 0.1559, 0.3381, 0.5793], ["O", "8j", 0.1613, 0.3443, 0.0783]], "relaxed_in": "r²SCAN+U (U = 2.4 eV on Ni and 2.7 eV on Mo)", "starting_structure": "a calculated one from the Materials Project"}, "values": {"electron_mass_mₑ": 6.1, "electron_masses_by_direction_mₑ": {"at 5° from c": 3.2, "along b": 11, "at 5° from the normal to the bc plane": 11}, "electron_density_of_states_mass_mₑ": 9.3, "effective_density_of_conduction_states_at_300_K_per_cm3": 7.2e+20, "conduction_bottom_at": "zone-boundary point k = (0.5, 0.5, 0)", "distance_to_the_next_conduction_band_of_its_spin_eV": 0.0, "distance_to_the_conduction_bottom_of_the_other_spin_eV": 0.04, "hole_mass_mₑ": 2.7, "hole_masses_by_direction_mₑ": {"along c": 1.2, "along b": 7.7, "normal to the bc plane": 8.5}, "hole_density_of_states_mass_mₑ": 4.4, "effective_density_of_valence_states_at_300_K_per_cm3": 2.3e+20, "valence_top_at": "near k = (0, 0.47, 0)", "distance_to_the_next_valence_band_of_its_spin_eV": 0.0, "distance_to_the_valence_top_of_the_other_spin_eV": 0.34}, "ground_state": {"method": "r²SCAN+U", "program": "dft", "energy_above_hull_meV_per_atom": 0, "magnetic_order": "ferromagnetic", "kind_of_order_is_decided_in_this_method": false}, "notes_on_the_results": {"notes": ["HSE06 puts the conduction bottom near k = (0.47, 0.02, −0.51), so the electrons' masses may differ from these.", "A check of the slopes at some points suggests that the interpolation makes the electrons about 8% too heavy.", "The remaining notes are on the crystal's structure and ground state.", "The magnetic order is undecided, since the lowest states are too close to rank with confidence.", "The gap depends on the order: in r²SCAN+U and on the same k-points, another state, with opposed spins and no net moment, has a gap that is 0.14 eV wider."]}, "run_times": {"this_property": ["r²SCAN+U single point with band energies, 6 runs (24 atoms, 144 k-points, spin-polarised): from 33 s (bands at 1 k-point) to 1.8 min (bands at 320 k-points) on 16 vCPUs (AMD EPYC), summing to 7.7 min.", "BoltzTraP2, band interpolation and Boltzmann transport (24 atoms, 24 bands, 576 irreducible k-points): 11 s on 4 vCPUs (AMD EPYC).", "Together these used 2.1 vCPU-hours."]}}